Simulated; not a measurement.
{"formula": "ScMn2Si2", "space_group": "I4/mmm", "property": "relaxed structure and formation energy", "method": {"name": "r²SCAN", "program": "dft", "known_error": "On magnetic metals in our tests, it missed measured formation enthalpies by 0.08 eV per atom and volumes by 2% on average. Its competing phases and elements may have used one too. Put on one zero, their energies agreed within 0.13 meV per atom in nine of ten, but about one magnetic run in fifty ended in another state."}, "notes": ["A learned potential took the relaxation's first steps, and DFT finished it. No distortion of lower symmetry was looked for, except any that an order of spins or orbitals brings, so the crystal may be unstable against one.", "The hull is built from a list of measured and predicted phases of these elements, in the same method. Most of those were relaxed by a learned potential and then loosely by DFT, which in a few left the potential's cell as it was.", "In our tests the cohesive energies of 22 transition metals missed by 0.4 eV per atom on average, and a compound carries its elements' errors in proportion.", "The states at the Fermi level are averaged over about 0.1 eV.", "r²SCAN can give a metal moments that are too large, or that the real one lacks, and can choose the wrong order."], "values": {"formation_energy_eV_per_atom": -0.58, "energy_above_hull_meV_per_atom": 0, "cohesive_energy_eV_per_atom": 4.54, "band_gap_eV": 0.0, "states_at_fermi_level_per_eV_per_atom": 0.39, "unenhanced_sommerfeld_coefficient_mJ_per_K2_per_mol_of_atoms": 0.92, "density_g_per_cm3": 4.78, "volume_Å3_per_atom": 14.67, "magnetic_order": "antiferromagnetic", "kind_of_order_is_decided_in_this_method": true, "net_moment_μB_per_formula_unit": 0.0, "dimensions_of_bonding": 3, "is_polar": false, "nearest_neighbours_Å": {"Si–Si": 2.35, "Mn–Si": 2.36, "Sc–Si": 2.91}, "neighbours": {"Sc": "8 Si at 2.91 Å and 8 Mn at 3.20 Å", "Mn": "4 Si at 2.36 Å, 4 Mn at 2.66 Å and 4 Sc at 3.20 Å [distorted cuboctahedron]", "Si": "1 Si at 2.35 Å, 4 Mn at 2.36 Å and 4 Sc at 2.91 Å"}, "shortest_distances_of_other_pairs_Å": {"Sc–Sc": 3.76}, "lowest_mixture_of_other_formulas": [{"formula": "Mn5Si3", "space_group": "P6_3/mcm", "share_of_atoms": 0.533, "formation_energy_eV_per_atom": -0.378, "structure_is_from": "the Materials Project"}, {"formula": "Sc2MnSi2", "space_group": "C2/m", "share_of_atoms": 0.333, "formation_energy_eV_per_atom": -0.754, "structure_is_by_analogy": true}, {"formula": "ScSi", "space_group": "Cmcm", "share_of_atoms": 0.133, "formation_energy_eV_per_atom": -0.87, "structure_is_from": "the Materials Project"}], "energy_above_that_mixture_meV_per_atom": -11}, "structure": {"cell": {"a": 3.761, "c": 10.376}, "sites": [["Sc", "2a", 0, 0, 0], ["Mn", "4d", 0, 0.5, 0.25], ["Si", "4e", 0, 0, 0.387]], "relaxed_in": "r²SCAN", "before_relaxation": {"source": "a calculated one from the Open Quantum Materials Database", "space_group": "I4/mmm", "cell": {"a": 3.773, "c": 10.225}, "sites": [["Sc", "2a", 0, 0, 0], ["Mn", "4d", 0, 0.5, 0.25], ["Si", "4e", 0, 0, 0.3847]]}}, "notes_on_the_results": {"notes": ["The formation energy is relative to hcp Sc (ferromagnetic in r²SCAN, unlike the real metal; the moments lower it by about 40 meV per atom), antiferromagnetic δ-Mn (lower in r²SCAN than its usual form) and diamond Si.", "Learned potentials relaxed some other structures of this formula and put them higher, and DFT didn't calculate them. The nearest is in space group Pbcm, and is estimated to lie about 60 meV per atom higher.", "The relaxed crystal is itself among the listed phases, one built by analogy with a form of LuMn₂Si₂."]}, "run_times": {"relaxation_and_ground_state": ["The learned potential PET-OMat, first guess at the structure, which DFT may not use (5 atoms): 10 s on 4 vCPUs (AMD EPYC).", "r²SCAN single point, 15 runs: from 5 s (5 atoms, 576 k-points, light settings) to 25 s (10 atoms, 588 k-points, spin-polarised) on 4 vCPUs (AMD EPYC), summing to 3.4 min.", "r²SCAN single point, 3 runs (spin-polarised, light settings): from 9 s (10 atoms, 288 k-points) to 14 s (20 atoms, 144 k-points) on 16 vCPUs (AMD EPYC), summing to 32 s.", "r²SCAN relaxation, 2 runs (5 atoms, 512 k-points, spin-polarised): 15 s (6 steps) and 34 s (7 steps) on 4 vCPUs (AMD EPYC).", "r²SCAN relaxation, 2 runs (spin-polarised, 5 steps): 12 s (5 atoms, 1,125 k-points) and 15 s (10 atoms, 588 k-points) on 16 vCPUs (AMD EPYC).", "r²SCAN single point (5 atoms, 576 k-points, spin-polarised, light settings): 16 s on 4 vCPUs (AMD EPYC).", "r²SCAN single point with band energies (10 atoms, 588 k-points, bands at 156 k-points, spin-polarised): 18 s on 16 vCPUs (AMD EPYC).", "Together these used 39 vCPU-minutes."]}}